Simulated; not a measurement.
{"formula": "La2NiGaO6", "space_group": "P2_1/c", "property": "relaxed structure and formation energy", "method": {"name": "r²SCAN+U (U = 2.4 eV on Ni)", "program": "dft", "known_error": "On oxides and halides with a U in our tests, it missed measured formation enthalpies by 0.03 eV per atom and volumes by 1% on average. Its competing phases and elements may have used any of our builds. Put on one zero, their energies agreed within 0.13 meV per atom in nine of ten, but about one magnetic run in fifty ended in another state."}, "notes": ["A learned potential took the relaxation's first steps, and DFT finished it. No distortion of lower symmetry was looked for, except any that an order of spins or orbitals brings, so the crystal may be unstable against one.", "The hull is built from a list of measured and predicted phases of these elements, in the same method. Most of those were relaxed by a learned potential and then loosely by DFT, which in a few left the potential's cell as it was.", "The energies of the metals with a U, and of O₂, F₂ and Cl₂, each have a shift that is fitted to measured formation enthalpies.", "A label such as O1 counts that element's sites, in the structure's order.", "Through its 9 O, La shares faces with 1 Ni and 1 Ga, edges with 6 La, 3 Ni and 3 Ga, and corners with 6 La. Through its 6 O, Ni shares faces with 2 La, edges with 6 La, and corners with 6 Ga. Through its 6 O, Ga shares faces with 2 La, edges with 6 La, and corners with 6 Ni.", "In our tests on oxides, the gap in r²SCAN with a U missed measured ones by 0.5 eV on average, and was about as often too wide as too narrow.", "r²SCAN+U can choose the wrong magnetic order, or give one to a crystal that really has none."], "caution": "Some of these results are doubtful; see the notes after them.", "values": {"formation_energy_eV_per_atom": -2.74, "energy_above_hull_meV_per_atom": 27, "band_gap_eV": 0.3, "gap_is_direct": false, "least_direct_gap_eV": 0.8, "density_g_per_cm3": 7.14, "volume_Å3_per_atom": 11.68, "magnetic_order": "ferromagnetic", "kind_of_order_is_decided_in_this_method": true, "net_moment_μB_per_formula_unit": 1.0, "dimensions_of_bonding": 3, "is_polar": false, "nearest_neighbours_Å": {"Ni–O": 1.9, "Ga–O": 1.92, "La–O": 2.4}, "neighbours": {"La": "9 O at 2.40 to 2.91 Å [2 more O at 3.07 to 3.10 Å]", "Ni": "6 O (2 at 1.90, 2 at 1.91 and 2 at 2.10 Å) [NiO₆ octahedron, uneven bonds]", "Ga": "6 O (2 at 1.92 and 4 at 2.00 Å) [GaO₆ octahedron]", "O1": "1 Ni at 1.91 Å, 1 Ga at 2.00 Å (Ni–O–Ga 160°) and 3 La (1 at 2.48, 1 at 2.60 and 1 at 2.81 Å)", "O2": "1 Ni at 1.90 Å, 1 Ga at 2.00 Å (Ni–O–Ga 160°) and 3 La (1 at 2.47, 1 at 2.60 and 1 at 2.91 Å)", "O3": "1 Ga at 1.92 Å, 1 Ni at 2.10 Å (Ga–O–Ni 159°) and 3 La (1 at 2.40, 1 at 2.62 and 1 at 2.85 Å)"}, "shortest_distances_of_other_pairs_Å": {"La–Ni": 3.26, "La–Ga": 3.29, "La–La": 3.8, "Ni–Ga": 3.84}, "lowest_mixture_of_other_formulas": [{"formula": "LaGaO3", "space_group": "Pnma", "share_of_atoms": 0.5, "formation_energy_eV_per_atom": -3.054, "structure_is_from": "the Materials Project"}, {"formula": "LaNiO3", "space_group": "R-3c", "share_of_atoms": 0.5, "formation_energy_eV_per_atom": -2.478, "structure_is_from": "the Materials Project"}], "energy_above_that_mixture_meV_per_atom": 27}, "structure": {"cell": {"a": 5.463, "b": 5.41, "c": 9.51, "beta": 123.74}, "sites": [["La", "4e", 0.2416, 0.0173, 0.7476], ["Ni", "2a", 0, 0, 0], ["Ga", "2d", 0.5, 0, 0.5], ["O", "4e", 0.1869, 0.2346, 0.4629], ["O", "4e", 0.225, 0.7259, 0.4619], ["O", "4e", 0.3274, 0.0046, 0.2606]], "relaxed_in": "r²SCAN+U (U = 2.4 eV on Ni)", "before_relaxation": {"source": "a calculated one from the Alexandria database", "space_group": "P2_1/c", "cell": {"a": 5.503, "b": 5.486, "c": 9.588, "beta": 123.51}, "sites": [["La", "4e", 0.2392, 0.03, 0.7473], ["Ni", "2a", 0, 0, 0], ["Ga", "2d", 0.5, 0, 0.5], ["O", "4e", 0.1733, 0.2243, 0.4587], ["O", "4e", 0.2296, 0.7162, 0.4565], ["O", "4e", 0.3349, 0.01, 0.2608]]}}, "notes_on_the_results": {"notes": ["The formation energy is relative to double hcp La, Ni's fitted energy, α-Ga and O₂'s fitted energy.", "Another structure of this formula, one from the Materials Project in space group P-1, lies 1 meV per atom above the crystal, which counts as a tie, and has nearly the same volume.", "The gap depends on the magnetic order: on the k-points of the final runs in r²SCAN+U, an order with opposed spins at +10.4 meV per Ni has a gap about 0.4 eV wider than the given order's.", "Occupations of the d shells' natural orbitals, out of 1 for each spin, with U = 2.4 eV on Ni: Ni, majority 1.00 × 3, 0.98, 0.64 and minority 1.00 × 2, 0.99, 0.33, 0.21.", "The electrons with a U may settle in several states, and this is the lowest that a search found in this cell.", "The band gap is indirect, from Γ to a point near k = (0.5, 0.45, 0). Both edges of the gap belong to the majority spin. The least direct gap within one spin lies at a point near k = (0, 0.38, 0). Here k is in the reciprocal axes of the conventional cell."]}, "run_times": {"relaxation_and_ground_state": ["The learned potential PET-OMat, first guess at the structure, which DFT may not use (20 atoms): 11 s on 4 vCPUs (Intel Xeon).", "r²SCAN+U single point, 7 runs (20 atoms): from 16 s (90 k-points, light settings) to 33 s (36 k-points, spin-polarised) on 4 vCPUs (AMD EPYC), summing to 2.5 min.", "r²SCAN+U single point, 19 runs (spin-polarised): from 11 s (40 atoms, 48 k-points, light settings) to 97 s (80 atoms, 48 k-points) on 16 vCPUs (AMD EPYC), summing to 8.5 min.", "r²SCAN+U search for the lowest filling of the orbitals, 3 runs (20 atoms, 12 k-points, spin-polarised, light settings): 21 to 55 s each on 4 vCPUs (AMD EPYC), summing to 2.1 min.", "r²SCAN+U relaxation, 3 runs (spin-polarised): from 32 s (20 atoms, 90 k-points, 8 steps) to 1.7 min (40 atoms, 96 k-points, 5 steps) on 16 vCPUs (AMD EPYC), summing to 3.8 min.", "r²SCAN+U single point with band energies, 3 runs (20 atoms, 192 k-points, spin-polarised): from 24 s (bands at 9 k-points) to 40 s (bands at 180 k-points) on 16 vCPUs (AMD EPYC), summing to 91 s.", "Together these used 4.0 vCPU-hours."]}}